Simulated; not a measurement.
{"material": "amorphous SiO₂/largely crystalline HfO₂ with an oxide layer of 50% Ge and 50% Nb", "family": "dipole layers between amorphous silica and largely crystalline hafnia", "design": {"dopant": "Nb", "codopant": "Ge", "share": 50}, "added_cations_1e14_per_cm2": {"Ge": 3.63, "Nb": 3.63}, "method": "Learned potentials made this structure. NEP89 quenched the two films, and PET-MAD relaxed them, and then, with every mass set to 25 u, melted the middle of the stack at 5000 K, held it at 3200 K for 4.5 ps, cooled it to 1400 K in 9 ps and then to 100 K, and relaxed it. r²SCAN at 500 eV (PAW, Γ point, dipole correction) then relaxed it for up to 12 steps, towards 0.12 eV/Å. Atoms tagged 0 stayed where the potentials put them, and those tagged 2 moved as one body. The undoped stacks' and crystalline oxides' values were calculated beforehand in the DFT code, with the same PAW files. A threshold shift is the vacuum step of a blank, which is the same stack with a layer of HfO₂, less this stack's.", "check_against_measurements": "This method missed its check: for six elements, differences between mean shifts were 0.32 V off, where 0.25 was allowed and predicting no change gives 0.44. That supports a large change's direction, and not its size. The other quantities are unchecked. No measured shift was compared for Ge. No measured shift was compared for Nb.", "limits": "There is no silicon channel, gate metal or fixed charge, and the layer was put at the interface by hand. The potentials have no explicit long-range electrostatics. PET-MAD's energies favour large dipoles more than r²SCAN's do, so it probably exaggerates differences between layers. The slab's free faces can set its gap. The melt's height is fixed by an assumed volume for each oxide, which the added thickness mostly repeats.", "note": "This is one small glass. Its step scatters from glass to glass by 0.6 to 1.2 V, depending on the layer, so only the mean of many is a prediction. A state's shares are as the DFT code divides it among the atoms, and another division would give other shares.", "zero_of_the_shifts": "The blank only adds HfO₂ to HfO₂, which should shift nothing, yet its vacuum step lies 0.26 ± 0.05 V from that of the stack with no layer, for an unknown cause. So the zero of these shifts is unsure by about that much, and those from the blank were mostly more negative than the measured ones. This layer's mean shift is negative from the blank and positive from the stack with no layer, so the calculation doesn't show which way it moves a threshold.", "threshold_shift_of_all_cells_V": {"mean": -0.135, "standard_error": 0.064, "cells": 125, "mean_from_the_stack_with_no_layer": 0.124}, "r2SCAN": {"vacuum_step_hafnia_less_silica_eV": -1.738, "slab_gap_eV": 3.851, "highest_filled_state_shares": {"O": 0.93, "Si": 0.0, "Hf": 0.06, "Ge": 0.0, "Nb": 0.0}, "lowest_empty_state_shares": {"O": 0.35, "Si": 0.0, "Hf": 0.05, "Ge": 0.02, "Nb": 0.58}, "threshold_shift_V": 0.058, "largest_force_left_eV_per_angstrom": 0.103, "dopants": {"Ge": {"effective_coordination_number": 4.14, "oxygen_bond_angstrom": 1.771, "share_of_its_oxygens_on_Si": 0.38, "share_of_its_oxygens_on_Hf": 0.5}, "Nb": {"effective_coordination_number": 4.47, "oxygen_bond_angstrom": 1.895, "share_of_its_oxygens_on_Si": 0.33, "share_of_its_oxygens_on_Hf": 0.67}}, "Si_O_Si_bridges": 41, "oxygens_on_one_Si": 14, "O_O_bonds": 0}, "structure_from_the_learned_potentials": {"cell_angstrom": [10.5, 10.5, 30.0], "elements": "O O Si O O Si O Si Si O O O Si O O O O O O O O O O Si O O O O O Si Si O Si Si O O O O Si O O O O Si Si O Si Si Si O O Si Si O Si O O O Si O O O Si O Si O O Si O O O Si O O Hf O O O Hf O Hf O O O O O O Hf O O Hf O O O O O Hf O Hf O Hf O Hf O Hf Hf O Hf Hf Hf O Hf O O Hf O O Hf O Hf O Hf O O O O O O O O Hf Hf O Hf O O O O Hf O Hf O O O O Ge O O Nb O O O O Nb O Ge O Nb Nb O O O O O O Ge O O O Ge", "tags": "10111001000001111011110001100110010111100010001010000010110100100001101012122121121112211211112112221122221222212121212211221221111211122221121211111111111111111111111111", "positions_angstrom": [[5.717, 9.724, 12.136], [4.267, 9.809, 8.98], [2.046, 1.417, 11.736], [10.279, 3.282, 13.77], [0.517, 1.946, 11.584], [1.011, 0.326, 6.933], [6.202, 9.382, 7.06], [6.285, 0.657, 12.596], [4.406, 6.244, 7.402], [1.91, 1.123, 5.831], [3.037, 5.492, 7.792], [6.726, 3.792, 5.372], [10.164, 8.204, 6.82], [1.18, 6.531, 10.088], [8.772, 3.366, 11.634], [2.113, 0.028, 12.58], [0.657, 4.599, 11.74], [7.624, 4.59, 7.79], [2.091, 9.107, 10.377], [9.867, 10.092, 13.815], [2.846, 2.577, 12.494], [2.76, 1.123, 10.302], [8.337, 10.475, 8.05], [10.288, 6.881, 9.362], [7.386, 8.302, 9.099], [1.94, 4.032, 9.556], [8.59, 8.887, 11.776], [5.408, 3.419, 7.654], [9.9, 5.67, 8.356], [2.097, 9.01, 11.984], [9.73, 8.71, 12.966], [10.489, 1.35, 7.638], [3.357, 1.663, 6.358], [1.773, 5.161, 10.717], [8.288, 2.269, 6.718], [8.172, 4.278, 20.547], [2.847, 5.398, 14.237], [3.451, 8.21, 12.344], [7.849, 7.919, 10.632], [9.252, 4.658, 5.868], [2.946, 2.609, 7.639], [0.332, 9.541, 6.207], [0.848, 2.382, 18.703], [2.288, 4.052, 7.968], [7.985, 3.82, 6.4], [8.599, 2.178, 9.354], [7.719, 2.686, 10.613], [4.647, 9.438, 7.439], [2.781, 10.235, 9.474], [0.233, 6.815, 6.185], [1.908, 10.267, 8.157], [6.268, 4.406, 8.643], [8.918, 1.454, 7.957], [4.84, 5.424, 6.036], [4.143, 2.708, 13.466], [10.433, 8.205, 8.434], [6.448, 7.356, 11.222], [5.197, 6.721, 13.381], [7.622, 9.087, 7.714], [9.066, 6.867, 10.424], [4.16, 0.255, 6.586], [5.475, 5.844, 8.61], [10.306, 3.297, 12.153], [4.175, 7.852, 7.192], [10.364, 5.351, 6.824], [8.543, 8.26, 6.661], [1.026, 4.237, 6.966], [1.475, 7.552, 17.044], [10.481, 1.154, 16.036], [4.233, 2.712, 5.442], [6.924, 1.472, 11.347], [5.255, 3.833, 6.057], [8.147, 7.586, 20.392], [6.718, 0.771, 24.568], [7.187, 2.564, 20.474], [6.721, 4.271, 24.578], [1.466, 0.769, 24.568], [3.397, 2.769, 19.56], [2.762, 9.512, 24.199], [10.308, 5.917, 19.26], [7.106, 5.877, 20.598], [9.488, 2.519, 22.808], [5.599, 0.704, 20.964], [1.322, 3.365, 16.355], [2.88, 7.79, 20.889], [9.159, 7.771, 24.62], [6.766, 6.018, 22.616], [4.707, 4.228, 19.036], [5.83, 2.461, 18.93], [6.762, 9.521, 22.61], [1.415, 6.142, 20.414], [0.312, 0.807, 20.882], [1.543, 7.736, 18.687], [5.644, 7.833, 20.942], [6.767, 2.528, 22.614], [1.963, 6.1, 16.606], [9.897, 3.343, 15.631], [1.514, 6.015, 22.616], [2.764, 2.515, 24.202], [6.718, 7.772, 24.569], [7.15, 9.425, 20.531], [5.832, 5.976, 19.034], [8.014, 9.518, 24.194], [4.234, 9.514, 22.808], [0.1, 0.769, 23.094], [8.015, 2.517, 24.198], [6.972, 7.355, 15.46], [8.015, 6.018, 24.201], [2.763, 6.013, 24.203], [0.1, 7.768, 23.095], [3.908, 7.765, 24.626], [4.433, 0.906, 19.404], [3.912, 4.263, 24.628], [8.075, 9.759, 16.276], [5.348, 7.765, 23.098], [0.299, 7.958, 20.894], [4.237, 6.016, 22.815], [6.446, 8.648, 17.004], [1.466, 7.765, 24.571], [0.103, 4.268, 23.098], [3.161, 0.793, 17.358], [1.819, 9.393, 20.374], [9.159, 0.766, 24.619], [9.486, 9.519, 22.803], [5.606, 4.223, 20.964], [3.907, 0.76, 24.621], [1.517, 2.525, 22.615], [0.861, 10.26, 18.545], [0.881, 4.239, 20.984], [3.576, 9.454, 18.982], [4.301, 7.414, 19.478], [5.354, 4.268, 23.102], [3.241, 5.616, 19.571], [1.69, 2.466, 20.538], [2.229, 8.831, 16.345], [4.239, 2.518, 22.815], [1.513, 9.516, 22.612], [9.162, 4.266, 24.622], [5.348, 0.766, 23.096], [8.082, 7.41, 17.684], [9.684, 7.709, 18.939], [1.47, 4.268, 24.576], [6.172, 9.681, 18.812], [9.487, 6.018, 22.812], [4.964, 4.021, 12.975], [5.221, 8.073, 12.272], [4.579, 7.79, 17.461], [3.609, 2.931, 14.964], [1.276, 1.152, 17.422], [2.838, 0.657, 20.683], [0.716, 8.302, 12.44], [10.367, 7.756, 16.809], [8.104, 0.742, 21.073], [8.723, 6.974, 15.788], [8.932, 9.667, 19.304], [4.025, 5.495, 12.952], [4.198, 4.441, 17.105], [8.691, 0.461, 15.073], [2.819, 4.454, 15.896], [5.07, 1.427, 13.291], [8.272, 2.236, 15.56], [8.671, 2.108, 19.01], [3.187, 5.535, 11.413], [5.113, 9.907, 16.154], [9.081, 5.161, 15.867], [3.707, 9.445, 17.071], [9.328, 7.562, 14.067], [6.603, 3.767, 10.084], [7.375, 0.416, 13.752], [9.386, 0.772, 19.801]]}, "structure_after_r2SCAN": {"cell_angstrom": [10.5, 10.5, 30.0], "elements": "O O Si O O Si O Si Si O O O Si O O O O O O O O O O Si O O O O O Si Si O Si Si O O O O Si O O O O Si Si O Si Si Si O O Si Si O Si O O O Si O O O Si O Si O O Si O O O Si O O Hf O O O Hf O Hf O O O O O O Hf O O Hf O O O O O Hf O Hf O Hf O Hf O Hf Hf O Hf Hf Hf O Hf O O Hf O O Hf O Hf O Hf O O O O O O O O Hf Hf O Hf O O O O Hf O Hf O O O O Ge O O Nb O O O O Nb O Ge O Nb Nb O O O O O O Ge O O O Ge", "tags": "10111001000001111011110001100110010111100010001010000010110100100001101012122121121112211211112112221122221222212121212211221221111211122221121211111111111111111111111111", "positions_angstrom": [[5.635, 9.712, 12.086], [4.267, 9.809, 8.98], [2.012, 1.404, 11.733], [10.254, 3.219, 13.764], [0.483, 1.921, 11.555], [1.011, 0.326, 6.933], [6.202, 9.382, 7.06], [6.222, 0.633, 12.569], [4.406, 6.244, 7.402], [1.91, 1.123, 5.831], [3.037, 5.492, 7.792], [6.726, 3.792, 5.372], [10.164, 8.204, 6.82], [1.168, 6.522, 10.104], [8.727, 3.327, 11.652], [2.067, 0.018, 12.579], [0.605, 4.571, 11.726], [7.624, 4.59, 7.79], [2.076, 9.104, 10.378], [9.804, 10.11, 13.818], [2.783, 2.572, 12.513], [2.757, 1.111, 10.315], [8.337, 10.475, 8.05], [10.288, 6.881, 9.362], [7.386, 8.302, 9.099], [1.938, 4.029, 9.556], [8.554, 8.88, 11.776], [5.408, 3.419, 7.654], [9.9, 5.67, 8.356], [2.053, 9.002, 11.986], [9.677, 8.719, 12.981], [10.489, 1.35, 7.638], [3.357, 1.663, 6.358], [1.742, 5.142, 10.726], [8.288, 2.269, 6.718], [8.104, 4.23, 20.632], [2.825, 5.396, 14.284], [3.402, 8.195, 12.358], [7.83, 7.907, 10.629], [9.252, 4.658, 5.868], [2.946, 2.609, 7.639], [0.332, 9.541, 6.207], [0.803, 2.369, 18.74], [2.288, 4.052, 7.968], [7.985, 3.82, 6.4], [8.599, 2.178, 9.354], [7.691, 2.659, 10.608], [4.647, 9.438, 7.439], [2.777, 10.228, 9.477], [0.233, 6.815, 6.185], [1.908, 10.267, 8.157], [6.268, 4.406, 8.643], [8.918, 1.454, 7.957], [4.84, 5.424, 6.036], [4.089, 2.696, 13.473], [10.433, 8.205, 8.434], [6.421, 7.353, 11.21], [5.164, 6.714, 13.368], [7.622, 9.087, 7.714], [9.054, 6.865, 10.413], [4.16, 0.255, 6.586], [5.475, 5.844, 8.61], [10.268, 3.26, 12.144], [4.175, 7.852, 7.192], [10.364, 5.351, 6.824], [8.543, 8.26, 6.661], [1.026, 4.237, 6.966], [1.407, 7.516, 17.076], [10.362, 1.124, 16.086], [4.233, 2.712, 5.442], [6.884, 1.443, 11.326], [5.255, 3.833, 6.057], [8.081, 7.528, 20.429], [6.668, 0.735, 24.631], [7.114, 2.518, 20.534], [6.671, 4.234, 24.641], [1.417, 0.733, 24.632], [3.333, 2.754, 19.669], [2.712, 9.475, 24.263], [10.23, 5.886, 19.325], [7.035, 5.829, 20.66], [9.438, 2.483, 22.872], [5.532, 0.671, 21.016], [1.238, 3.33, 16.36], [2.817, 7.765, 20.933], [9.11, 7.735, 24.684], [6.716, 5.981, 22.679], [4.633, 4.202, 19.084], [5.748, 2.43, 18.993], [6.713, 9.484, 22.674], [1.349, 6.107, 20.462], [0.242, 0.772, 20.944], [1.467, 7.706, 18.719], [5.582, 7.786, 21.015], [6.717, 2.491, 22.677], [1.916, 6.069, 16.643], [9.821, 3.314, 15.609], [1.465, 5.979, 22.679], [2.715, 2.478, 24.265], [6.669, 7.736, 24.633], [7.081, 9.364, 20.589], [5.76, 5.941, 19.089], [7.964, 9.481, 24.258], [4.185, 9.477, 22.872], [0.051, 0.732, 23.158], [7.965, 2.481, 24.262], [6.874, 7.281, 15.51], [7.965, 5.982, 24.264], [2.714, 5.976, 24.267], [0.05, 7.732, 23.158], [3.858, 7.729, 24.69], [4.345, 0.892, 19.476], [3.863, 4.227, 24.691], [7.966, 9.707, 16.262], [5.299, 7.729, 23.162], [0.241, 7.929, 20.945], [4.187, 5.979, 22.879], [6.367, 8.591, 17.039], [1.417, 7.728, 24.634], [0.054, 4.232, 23.162], [3.061, 0.77, 17.42], [1.751, 9.367, 20.43], [9.109, 0.729, 24.683], [9.436, 9.483, 22.866], [5.542, 4.197, 21.023], [3.857, 0.724, 24.685], [1.467, 2.488, 22.678], [0.753, 10.242, 18.606], [0.827, 4.206, 21.05], [3.49, 9.434, 19.039], [4.241, 7.387, 19.533], [5.304, 4.231, 23.166], [3.171, 5.591, 19.618], [1.61, 2.434, 20.594], [2.155, 8.809, 16.395], [4.19, 2.481, 22.878], [1.463, 9.48, 22.676], [9.113, 4.23, 24.685], [5.299, 0.729, 23.16], [8.017, 7.384, 17.704], [9.618, 7.675, 18.975], [1.42, 4.231, 24.64], [6.1, 9.585, 18.878], [9.437, 5.982, 22.875], [4.914, 4.009, 12.998], [5.172, 8.054, 12.244], [4.487, 7.759, 17.514], [3.561, 2.908, 14.976], [1.174, 1.124, 17.461], [2.764, 0.63, 20.755], [0.662, 8.311, 12.446], [10.296, 7.697, 16.83], [8.037, 0.694, 21.148], [8.647, 6.953, 15.796], [8.85, 9.62, 19.366], [3.983, 5.484, 12.983], [4.103, 4.368, 17.16], [8.596, 0.431, 15.076], [2.749, 4.412, 15.924], [5.011, 1.418, 13.257], [8.186, 2.218, 15.508], [8.597, 2.056, 19.079], [3.142, 5.511, 11.45], [5.034, 9.885, 16.214], [9.034, 5.142, 15.835], [3.627, 9.425, 17.134], [9.244, 7.581, 14.082], [6.593, 3.753, 10.078], [7.291, 0.364, 13.74], [9.31, 0.718, 19.875]]}, "run_times": ["melt and quench of 2 cells with the learned potential PET-MAD, 64 runs (170 atoms): 2,487 to 5,472 s each on 4 vCPUs (AMD EPYC, Intel Xeon).", "r²SCAN relaxation, 128 runs (170 atoms): 121 to 1,749 s each on 16 vCPUs (AMD EPYC, Intel Xeon).", "HSE06 single point, 4 runs (170 atoms): 461 to 986 s each on 16 vCPUs (AMD EPYC, Intel Xeon)."]}